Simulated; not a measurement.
{"formula": "Cd4TeSe3", "space_group": "P-43m", "property": "surface energy and band edges", "of": {"face": "(2 1 0)", "termination": "half a plane of Se, with Cd at 0.67 Å beneath it as cut"}, "method": {"name": "r²SCAN+rVV10 on a slab", "program": "dft", "known_error": "In our r²SCAN tests on ten faces, ionisation energies were 0.8 eV too low on average and up to 1.7 (MgO and ZnO), and seven faces' affinities 0.4 eV off on average and up to 1.2; the surface energy is untested."}, "notes": ["The band edges are the crystal's own, and leave out the face's states in the gap.", "The cut leaves half of one plane on each side, and a face that ends in a whole plane can have very different values.", "The cut breaks 7.0 Cd–Se (2.66 Å) and 2.3 Cd–Te (2.78 Å) bonds per nm², for the two new faces together.", "The slab is bare and stoichiometric. A learned potential (PET-OMat) chose its cut and starting positions, from which r²SCAN+rVV10 relaxed it, with its middle held. A reconstruction may have been missed.", "The remaining notes are on the crystal's structure and ground state.", "Without spin–orbit coupling, a narrow gap in r²SCAN+rVV10 of a compound of Sb, Te, Hg or Tl can be too wide as well as too narrow.", "With spin–orbit coupling a gap in r²SCAN+rVV10 is usually too narrow, so it needn't be nearer the real one than the gap without."], "caution": "Some of these results are doubtful; see the notes after them.", "values": {"surface_energy_J_per_m2": 0.65, "ionisation_energy_eV": 6.23, "electron_affinity_eV": 5.3, "gap_at_face_eV": 0.1, "filled_surface_states_above_valence_top_eV": 0.83, "tensile_surface_stress_averaged_over_directions_N_per_m": 0.2, "outer_atoms_move_out_from_slab_middle_A": {"Se": {"least": 0.04, "greatest": 0.17}}}, "structure": {"cell": {"a": 6.206}, "sites": [["Cd", "4e", 0.2589, 0.2589, 0.2589], ["Te", "1a", 0, 0, 0], ["Se", "3c", 0, 0.5, 0.5]], "relaxed_in": "r²SCAN+rVV10", "starting_structure": "an ordered model of a disordered alloy, made by putting other elements into a structure from the Materials Project or the Crystallography Open Database and relaxing it with the learned potential PET-OMat", "slab": {"atoms": 96, "thickness_A": 16.7, "surface_cell": {"a": 12.41, "b": 13.88, "gamma": 90.0}}}, "ground_state": {"method": "r²SCAN+rVV10", "program": "dft", "energy_above_hull_meV_per_atom": 11, "magnetic_order": "none"}, "notes_on_the_results": {"notes": ["Relaxing moves Cd atoms by up to 1.3 Å, so the values are of a face that has rearranged, and may no longer end as it was cut.", "A calculation of the band edges in HSE06 failed.", "The values leave out spin–orbit coupling, which takes the crystal's gap from 0.93 to 0.77 eV, and can move both band edges.", "Another cut of this face gives 0.65 J/m², as the mean of its two sides."]}, "run_times": {"this_property": ["The learned potential PET-OMat, first guess at the structure, which DFT may not use (8 atoms): 7 s on 4 vCPUs (Intel Xeon).", "The learned potential PET-OMat, screening and relaxations of candidate slabs, 3 runs (at most 128 atoms): from 56 s (1 face) to 4.7 min (9 faces) on 16 vCPUs (AMD EPYC), summing to 6.7 min.", "r²SCAN+rVV10 single point, 14 runs: from 23 s (24 atoms, 20 k-points, cell with vacuum) to 3.1 min (96 atoms, 9 k-points, cell with vacuum) on 16 vCPUs (AMD EPYC), summing to 17 min.", "r²SCAN+rVV10 single point, 5 runs: from 16 s (8 atoms, 160 k-points) to 46 s (24 atoms, 6 k-points, cell with vacuum) on 4 vCPUs (AMD EPYC), summing to 2.6 min.", "r²SCAN+rVV10 relaxation in a fixed cell, 8 runs (cell with vacuum): from 46 s (24 atoms, 16 k-points, 6 steps) to 3.5 min (96 atoms, 4 k-points, 6 steps) on 16 vCPUs (AMD EPYC), summing to 14 min.", "r²SCAN+rVV10 single point with band energies, 4 runs (cell with vacuum): from 55 s (32 atoms, 25 k-points, bands at 13 k-points) to 7.8 min (96 atoms, 9 k-points, bands at 12 k-points) on 16 vCPUs (AMD EPYC), summing to 14 min.", "r²SCAN+rVV10 single point with band energies, 2 runs (8 atoms, bands at 1 k-point): 8 s (54 k-points) and 9 s (5×5×5 k-mesh) on 4 vCPUs (AMD EPYC).", "HSE06 single point with band energies (8 atoms, 54 k-points, bands at 1 k-point): 27 s on 16 vCPUs (AMD EPYC).", "HSE06 single point, 3 runs (cell with vacuum): from 7.5 min (24 atoms, 6 k-points) to 46 min (32 atoms, 6 k-points) on 16 vCPUs (AMD EPYC), summing to 70 min.", "HSE06 single point, out of memory (64 atoms, 4 k-points, cell with vacuum): 47 s on 16 vCPUs (AMD EPYC).", "Together these used 33 vCPU-hours.", "These runs were for 4 cuts of its faces together."]}}